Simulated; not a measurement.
{"formula": "CrNi12In3", "space_group": "P4/mmm", "property": "electric field gradients and quadrupole couplings", "method": {"name": "r²SCAN", "program": "our DFT code", "known_error": "In our tests on 74 crystals, none a known magnet or with a U, 83 quadrupole couplings lay typically 10% from the measured ones, but small ones can be far off, and in four salts with nearly degenerate d orbitals Fe's Mössbauer splittings were mostly 1.6 to 3 times too large."}, "notes": ["The gradients are for atoms at rest. Vzz is the tensor's principal value of largest size. A coupling is the size of eQVzz/h, for the isotope's tabulated quadrupole moment Q (Stone, IAEA, INDC(NDS)-0833, 2021). A site's number counts its element's sites in the structure's order.", "Spin–orbit coupling is left out, which can move the gradients at and beside In. In our tests it moved some heavy elements' by next to nothing, and Bi's in Bi₂Se₃ by over half.", "The gradients are those of the magnetic state, whose order, uneven filling of the orbitals or slight distortion can give a site a gradient or an asymmetry that the structure's symmetry forbids. Where it makes a site's atoms differ, the largest is given. An NQR line leaves out the hyperfine field of that order, which would split it.", "The remaining notes are on the crystal's structure and ground state.", "r²SCAN puts the magnetic metals Cr, Fe and Co too low in energy beside many of their compounds, so one that has been made can seem unstable, most of all where that element is among its competing phases.", "r²SCAN can give a metal moments that are too large, or that the real one lacks, and can choose the wrong order."], "caution": "Some of these results are doubtful; see the notes after them.", "structure": {"cell": {"a": 3.657, "c": 14.585}, "sites": [["Cr", "1a", 0, 0, 0], ["Ni", "1c", 0.5, 0.5, 0], ["Ni", "1d", 0.5, 0.5, 0.5], ["Ni", "2h", 0.5, 0.5, 0.2429], ["Ni", "4i", 0, 0.5, 0.1138], ["Ni", "4i", 0, 0.5, 0.3718], ["In", "1b", 0, 0, 0.5], ["In", "2g", 0, 0, 0.2439]], "relaxed_in": "r²SCAN", "starting_structure": "a guess, made by putting other elements into a structure that a learned potential had relaxed, and scaling its cell"}, "values": {"sites": {"Cr": {"Vzz_1e21_V_per_m2": 0.22, "asymmetry": 0.0, "isotope": "53Cr", "quadrupole_coupling_size_MHz": 0.783, "highest_NQR_line_MHz": 0.391}, "Ni1": {"Vzz_1e21_V_per_m2": -3.07, "asymmetry": 0.0, "isotope": "61Ni", "quadrupole_coupling_size_MHz": 12.0, "highest_NQR_line_MHz": 6.0}, "Ni2": {"Vzz_1e21_V_per_m2": -0.42, "asymmetry": 0.0, "isotope": "61Ni", "quadrupole_coupling_size_MHz": 1.66, "highest_NQR_line_MHz": 0.829}, "Ni3": {"Vzz_1e21_V_per_m2": -1.26, "asymmetry": 0.0, "isotope": "61Ni", "quadrupole_coupling_size_MHz": 4.92, "highest_NQR_line_MHz": 2.46}, "Ni4": {"Vzz_1e21_V_per_m2": -2.8, "asymmetry": 0.26, "isotope": "61Ni", "quadrupole_coupling_size_MHz": 11.0, "highest_NQR_line_MHz": 5.53}, "Ni5": {"Vzz_1e21_V_per_m2": 0.87, "asymmetry": 0.93, "isotope": "61Ni", "quadrupole_coupling_size_MHz": 3.42, "highest_NQR_line_MHz": 1.94}, "In1": {"Vzz_1e21_V_per_m2": -0.47, "asymmetry": 0.0, "Vzz_axis": "along c", "isotope": "115In", "quadrupole_coupling_size_MHz": 8.76, "highest_NQR_line_MHz": 1.46}, "In2": {"Vzz_1e21_V_per_m2": 0.33, "asymmetry": 0.0, "Vzz_axis": "along c", "isotope": "115In", "quadrupole_coupling_size_MHz": 6.22, "highest_NQR_line_MHz": 1.04}}}, "ground_state": {"method": "r²SCAN", "program": "our DFT code", "energy_above_hull_meV_per_atom": 59, "magnetic_order": "ferrimagnetic"}, "notes_on_the_results": {"notes": ["At In1, a coarser mesh of k-points changes the gradient by 6%.", "By Löwdin's projections, In1's p orbital along the axis of Vzz holds 0.87 electrons, and the two across it 0.85 each on average; In2's p orbital along the axis of Vzz holds 0.89 electrons, and the two across it 0.86 each on average. These counts move charge from anions to cations, so they compare only between sites with like neighbours, and to about 0.03 electron. In our tests an imbalance of under 0.2 electron followed the gradient poorly.", "The gradient at Ni1, Ni2, Ni3, Ni4 and Ni5 is less sure than the known error says. In our repeats of gradients over 0.3 × 10²¹ V/m² that passed our other checks, our DFT code's and VASP's sizes differed by over a quarter at 17 of 48 sites of Ni and 12 of 44 of Ir, against 4% of all others.", "At Cr, Ni1, Ni2, Ni3, Ni4 and Ni5, a coarser mesh of k-points may change the gradient by up to a quarter, or by 0.04 × 10²¹ V/m² where it is small.", "Where the asymmetry is near 1, Vzz's sign and axis say little."]}, "run_times": {"this_property": ["Our DFT code, r²SCAN single point with electric field gradients, 2 runs (16 atoms, spin-polarised): 1.8 min (484 k-points) and 2.3 min (972 k-points) on 16 vCPUs (Intel Xeon).", "Our DFT code, r²SCAN single point (16 atoms, 1,176 k-points, spin-polarised): 4.1 min on 16 vCPUs (Intel Xeon).", "Together these used 2.2 vCPU-hours."]}}